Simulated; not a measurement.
{"series": "Capture at the levels of B_Si–Zn_Si in silicon", "what_changes": "the charge", "about": "These values are gathered from the members' own records, and the series may have further members that aren't given here. A pair of members is compared in the methods that have both. The methods disagree on it if two put it in opposite orders, each by more than any stated margin, and it's otherwise too close to tell if one is within that margin. Signs are counted likewise. A percentage is null where the mean size is within the margin. Agreement between methods doesn't show that they're right.", "quantities": [{"quantity": "the level above the valence band, in eV", "methods_and_checks": ["DFT, in supercells of 120 to 224 sites, with the screened hybrid HSE06, r²SCAN with 1/ε∞ of exact exchange (DD-r²SCAN), the middle-range hybrid HISS and plain r²SCAN. Each has its own band edges and its own curves, along the line between the two charges' minima. A small v is a vacancy. HSE06's levels passed their lab check, missing 55 measured ones, mostly in Si, Ge and GaN, by 0.13 eV on average (10% of the gap), while HISS's and r²SCAN's failed it. HSE06's differences within a host missed by 0.14 eV, nearly their own mean size, its only three in oxides were about 0.4 eV too shallow, and no gate oxide or silicon nitride was checked."], "members": [{"member": "(0/-1)", "note": "Its own record has further notes.", "HSE06": 0.23, "DD-r²SCAN": 0.23, "HISS": 0.34}, {"member": "(-1/-2)", "note": "Its own record has further notes.", "HSE06": 0.83, "DD-r²SCAN": 0.77, "HISS": 1.08, "r²SCAN": 0.57}], "agreement": {"margin": 0.03, "all methods": {"on_each_member's_sign": {"agree": 2, "disagree": 0}, "on_each_pair's_order": {"disagree": 0}}, "DD-r²SCAN against HSE06": {"on_each_member's_sign": {"agree": 2, "disagree": 0}, "on_each_pair's_order": {"disagree": 0}, "mean_difference": -0.03, "mean_absolute_difference_as_percent_of_the_mean_size": 5.7, "mean_absolute_difference_in_changes_between_members_as_percent_of_their_mean_size": 10.0}, "HISS against HSE06": {"on_each_member's_sign": {"agree": 2, "disagree": 0}, "on_each_pair's_order": {"disagree": 0}, "mean_difference": 0.18, "mean_absolute_difference_as_percent_of_the_mean_size": 34.0, "mean_absolute_difference_in_changes_between_members_as_percent_of_their_mean_size": 23.3}}}, {"quantity": "the mean of the two charges' relaxation energies, in eV", "methods_and_checks": ["DFT, in supercells of 120 to 224 sites, with the screened hybrid HSE06, r²SCAN with 1/ε∞ of exact exchange (DD-r²SCAN), the middle-range hybrid HISS and plain r²SCAN. Each has its own band edges and its own curves, along the line between the two charges' minima. A small v is a vacancy. These missed their lab check: 20 in HSE06, mostly in GaN, were too large by 0.17 eV on average (53% of their mean), as an offset and not a factor, though changes within a host were good to 28%."], "members": [{"member": "(0/-1)", "note": "Its own record has further notes. HSE06's and DD-r²SCAN's rest on an extended curve.", "HSE06": 0.13, "DD-r²SCAN": 0.11, "HISS": 0.17}, {"member": "(-1/-2)", "note": "Its own record has further notes.", "HSE06": 0.26, "DD-r²SCAN": 0.25, "HISS": 0.32, "r²SCAN": 0.2}], "agreement": {"margin": 0.03, "all methods": {"on_each_member's_sign": {"agree": 2, "disagree": 0}, "on_each_pair's_order": {"disagree": 0}}, "DD-r²SCAN against HSE06": {"on_each_member's_sign": {"agree": 2, "disagree": 0}, "on_each_pair's_order": {"disagree": 0}, "mean_difference": -0.015, "mean_absolute_difference_as_percent_of_the_mean_size": 7.7, "mean_absolute_difference_in_changes_between_members_as_percent_of_their_mean_size": 7.7}, "HISS against HSE06": {"on_each_member's_sign": {"agree": 2, "disagree": 0}, "on_each_pair's_order": {"disagree": 0}, "mean_difference": 0.05, "mean_absolute_difference_as_percent_of_the_mean_size": 25.6, "mean_absolute_difference_in_changes_between_members_as_percent_of_their_mean_size": 15.4}}}, {"quantity": "the classical barrier to capturing an electron, in eV, where the level is in the gap and the curves give one under 2.5", "methods_and_checks": ["DFT, in supercells of 120 to 224 sites, with the screened hybrid HSE06, r²SCAN with 1/ε∞ of exact exchange (DD-r²SCAN), the middle-range hybrid HISS and plain r²SCAN. Each has its own band edges and its own curves, along the line between the two charges' minima. A small v is a vacancy. These missed their lab check: half of 16 in HSE06 were 0.12 to 2.3 eV where the measured activation energy is under 0.09, so a high one doesn't show that the real capture is slow."], "members": [{"member": "(0/-1)", "note": "Its own record has further notes. HSE06's, DD-r²SCAN's and HISS's rest on an extended curve."}, {"member": "(-1/-2)", "note": "Its own record has further notes.", "HSE06": 0.0, "DD-r²SCAN": 0.03, "HISS": 0.01, "r²SCAN": 0.0}]}]}